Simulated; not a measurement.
{"property": "core-level binding energies and their shifts (XPS)", "surface": "bare cubic TaN(100), distorted", "species": "SiMe3(NMe2) ((dimethylamino)trimethylsilane), adsorbed whole. Its N is bonded to 1 Ta of the surface.", "series": ["Core levels after adsorption of trimethylsilyl compounds, Me3SiX, on bare cubic TaN(100), distorted, changing the group X", "Core levels after adsorption of SiMe3(NMe2) on the bare (100) faces of cubic nitrides and carbides, changing the compound"], "slab": "The slab was cut from the bulk crystal, with 3 atomic layers. The lowest is held at the bulk's places. The best arrangements from annealing with the learned potential PET-MAD-S were at most 0.01 eV lower in DFT. Here its cell has 48 Ta, 49 N, Si, 5 C and 15 H in all, on 1.54 nm², which makes 0.65 of the added species per nm². Real cubic TaN has vacancies. This perfect, thin slab distorts, which lifts one top N in four and lowers the energy by about 0.17 eV for each top Ta. That pattern is this cell's, not a measured one, and an adsorbate can change it. The clean face is metastable, as a rearranged form of a slab of 64 atoms lies about 0.9 eV lower in r²SCAN+rVV10.", "definition": "A binding energy is the energy that takes one electron out of that atom's core shell, with the other electrons relaxed and the nuclei held, as in the main line of an X-ray photoelectron spectrum (XPS). It counts from the Fermi level. For a shift from a gas, the clean face's work function is added. A shift is this line less the other, so that a positive one is a higher binding energy. Its initial-state part is the change in the depth of the shell's Kohn–Sham level without a hole, and its final-state part is the rest, which is negative where the hole is better screened. Satellites, multiplets and vibrations are left out.", "method": "Plane-wave PAW DFT in VASP 6.6.1, in r²SCAN, RPBE and PBEsol, all on that one structure, with a cutoff of 450 eV, real-space projectors, Gaussian smearing of 0.15 eV, a Γ-centred 3×3 mesh, and the Coulomb kernel cut off across the vacuum. The PAW files are Ta_pv, N_GW, Si_GW, C and H. Each energy is the difference of two self-consistent total energies, with and without the hole (ΔSCF). The hole is spherical and has no spin, and the rest of the core is frozen. The runs have no spin. The electron goes to the Fermi level. Our own classical correction, for a charge and its mirror image with the calculated dipole, takes out the repulsion of the hole's periodic images. Charges are Bader's, from critic2, and count the hole's own. They're only a rough guide to a shift, since a hole makes its atom's basin swell, and the border between two atoms of one element moves easily. So a species' gain of Bader electrons overstates what the hole draws from the slab, most of all where its atom is bonded to the surface. A bond here is a distance within about 0.4 Å of the sum of two covalent radii.", "scale": "The calculation gives only differences, so each functional is made to match one measured line of each element, which no shift depends on: Si 2p3/2 at 107.1 eV in SiH4 gas (our estimate from the 107.3 eV that Ozaki et al., 2016 give for Si 2p, which we take for the doublet's centre); N 1s at 405.52 eV in NH3 gas (as given by Jana and Herbert, 2023); C 1s at 290.84 eV in CH4 gas (as given by Wang and Chong, 2025); Ta 4f7/2 at 21.6 eV from the Fermi level in tantalum (as given by the X-Ray Data Booklet).", "known_errors": "Our lab check was on faces of metals, clean and with atoms or small molecules. r²SCAN missed 19 measured shifts of the substrate's own top atoms by 0.07 eV on average, or 20% of their mean size (RPBE by 0.06 eV and PBEsol by 0.06 eV), and by 0.1 at most, and had the right sign in 15 of the 15 of 0.2 eV or more. It missed 34 binding energies by 0.20 eV on average, or 0.05% (RPBE by 0.26 eV and PBEsol by 0.27 eV), and by 0.7 at most. In a change of those from one species or surface to another it missed by 0.29 eV, or 23% of the changes' mean size. That met our own marks. It had no case like this one, with such a species on this sort of substrate, so these values' errors may be larger. The scale of Ta is set in a metallic crystal, and carries over to other materials less well. On such scales r²SCAN's binding energies of gases were off from measurements by -0.1 to +0.1 eV for Sn, -1.2 to -0.3 eV for Ti, -1.1 to -0.3 eV for Cr, +0.3 to +0.4 eV for Fe and +0.2 to +0.9 eV for Co (at most 0.3%), and no other element was tested. A distance between such a line and another element's has that error too, and shifts between like compounds should be surer. On the molecules by which we chose the PAW files, r²SCAN's shifts differed on average from those of all-electron PySCF, whose whole core relaxes, by 0.18 eV for Si (7%; 6 molecules; 0.11 eV in the final-state part alone), 0.04 eV for N (1%; 8 molecules; 0.02 eV in the final-state part alone), 0.05 eV for C (1%; 10 molecules; 0.03 eV in the final-state part alone) and 0.19 eV for Ta (6%; 3 molecules; 0.07 eV in the final-state part alone). In tests on Al, Cu or Ru, a line moved by 0.02 eV on average and 0.07 at most with the holes twice as far apart, at the same coverage (6 holes, in PBEsol); by 0.01 eV on average and 0.02 at most with a finer k-mesh (6 holes, in PBEsol); by 0.04 eV on average and 0.14 at most with a cutoff of 600 eV and exact projectors (6 holes, in r²SCAN). At the top of a tall species the holes' distance moved one by 0.11 eV. No thicker slab of a metal was tested. No shift of a surface species from a free molecule was checked against measurements, and such a one also has the error of the face's vacuum level. The lines are for this coverage, and include the field of the species in the other cells. In three PBEsol tests outside metals, a quarter of the coverage moved a line by 0.14 to 0.37 eV, or 14 to 27% of the species' change to the vacuum level. A line also depends on its structure: bonds 0.02 Å shorter moved one molecule's Hf 4f by 0.22 eV.", "substrate": {"about": "Its own lines are of a hole in a supercell of 128 atoms of the bulk crystal, at the slab's calculated lattice. The scales' crystals have lattices of their own, so even a pure metal's line can differ a little from the one that sets its scale.", "doubt": "Ta's levels in the clean slab's middle lie 0.8 eV higher than the bulk's, from the Fermi level in r²SCAN. So the slab is probably too thin, or too distorted, and its lines and shifts may be off by as much.", "binding_energy_eV": {"Ta 4f7/2": {"r²SCAN": 24.02, "RPBE": 23.92, "PBEsol": 23.89}, "N 1s": {"r²SCAN": 398.42, "RPBE": 398.45, "PBEsol": 398.64}}, "clean_face's_work_function_eV": {"r²SCAN": 3.28, "RPBE": 3.18, "PBEsol": 3.49}, "work_function_with_the_species_in_r²SCAN_eV": 2.43}, "lines": [{"line": "Si 2p3/2", "atom": "Si1", "which_is": "Si in SiMe3(NMe2), bonded to N and 3 C", "atoms_like_it_with_itself": 1, "bond_lengths_ang": {"N": [1.82], "C": [1.87, 1.87, 1.88]}, "height_over_the_clean_face's_outermost_heavy_atom_ang": 2.7, "doubt": "With a hole in every cell the work function is under 2 eV, so the species probably draws too many electrons. In one such test, putting the holes twice as far apart cut those by 30%, and the line by 0.11 eV.", "binding_energy_eV": {"r²SCAN": 102.52, "RPBE": 102.38, "PBEsol": 102.26}, "shifts": [{"from": "free SiMe3(NMe2)'s Si bonded to N and 3 C", "eV": {"r²SCAN": -0.06, "RPBE": -0.23, "PBEsol": -0.11}, "initial-state_part_in_r²SCAN_eV": 1.77, "final-state_part_in_r²SCAN_eV": -1.83}], "in_r²SCAN": {"bader_charge_without_and_with_the_hole_e": [2.84, 1.97], "species'_gain_of_bader_electrons_with_the_hole": 0.51, "correction_for_the_hole's_images_already_included_eV": -0.04}}, {"line": "N 1s", "atom": "N2", "which_is": "N in SiMe3(NMe2), bonded to 2 C and Si, and to Ta of the surface", "atoms_like_it_with_itself": 1, "bond_lengths_ang": {"C": [1.49, 1.49], "Si": [1.82], "surface Ta": [2.46]}, "height_over_the_clean_face's_outermost_heavy_atom_ang": 1.8, "doubt": "With a hole in every cell the work function is under 2 eV, so the species probably draws too many electrons. In one such test, putting the holes twice as far apart cut those by 30%, and the line by 0.11 eV.", "binding_energy_eV": {"r²SCAN": 400.77, "RPBE": 400.69, "PBEsol": 400.71}, "shifts": [{"from": "the substrate's own line", "eV": {"r²SCAN": 2.35, "RPBE": 2.24, "PBEsol": 2.07}, "initial-state_part_in_r²SCAN_eV": 0.75, "final-state_part_in_r²SCAN_eV": 1.6}, {"from": "free SiMe3(NMe2)'s N bonded to 2 C and Si", "eV": {"r²SCAN": 0.32, "RPBE": 0.18, "PBEsol": 0.31}, "initial-state_part_in_r²SCAN_eV": 2.48, "final-state_part_in_r²SCAN_eV": -2.16}], "in_r²SCAN": {"bader_charge_without_and_with_the_hole_e": [-1.46, -1.29], "species'_gain_of_bader_electrons_with_the_hole": 0.38, "correction_for_the_hole's_images_already_included_eV": -0.04}}, {"line": "C 1s", "atom": "C3", "which_is": "C in SiMe3(NMe2), bonded to 3 H and Si", "atoms_like_it_with_itself": 3, "bond_lengths_ang": {"H": [1.09, 1.09, 1.1], "Si": [1.87]}, "height_over_the_clean_face's_outermost_heavy_atom_ang": 2.5, "doubt": "With a hole in every cell the work function is under 2 eV, so the species probably draws too many electrons. In one such test, putting the holes twice as far apart cut those by 30%, and the line by 0.11 eV.", "binding_energy_eV": {"r²SCAN": 285.51, "RPBE": 285.41, "PBEsol": 285.31}, "shifts": [{"from": "free SiMe3(NMe2)'s C bonded to 3 H and Si", "eV": {"r²SCAN": -0.89, "RPBE": -1.07, "PBEsol": -0.94}, "initial-state_part_in_r²SCAN_eV": 1.42, "final-state_part_in_r²SCAN_eV": -2.31}], "in_r²SCAN": {"bader_charge_without_and_with_the_hole_e": [-0.78, -1.45], "species'_gain_of_bader_electrons_with_the_hole": 0.5, "range_of_the_like_atoms'_initial-state_shifts_from_this_one_eV": [-0.14, 0.14], "correction_for_the_hole's_images_already_included_eV": -0.02}}, {"line": "C 1s", "atom": "C4", "which_is": "C in SiMe3(NMe2), bonded to 3 H and N", "atoms_like_it_with_itself": 2, "bond_lengths_ang": {"H": [1.09, 1.1, 1.1], "N": [1.49]}, "height_over_the_clean_face's_outermost_heavy_atom_ang": 2.2, "doubt": "With a hole in every cell the work function is under 2 eV, so the species probably draws too many electrons. In one such test, putting the holes twice as far apart cut those by 30%, and the line by 0.11 eV.", "binding_energy_eV": {"r²SCAN": 287.0, "RPBE": 286.85, "PBEsol": 286.72}, "shifts": [{"from": "free SiMe3(NMe2)'s C bonded to 3 H and N", "eV": {"r²SCAN": -0.89, "RPBE": -1.05, "PBEsol": -0.93}, "initial-state_part_in_r²SCAN_eV": 1.36, "final-state_part_in_r²SCAN_eV": -2.25}], "in_r²SCAN": {"bader_charge_without_and_with_the_hole_e": [0.3, -0.83], "species'_gain_of_bader_electrons_with_the_hole": 0.45, "correction_for_the_hole's_images_already_included_eV": -0.02}}, {"line": "Ta 4f7/2", "atom": "Ta5", "which_is": "surface Ta bonded to 5 N, and to N of the species", "atoms_like_it_with_itself": 1, "bond_lengths_ang": {"N": [2.18, 2.2, 2.23, 2.23, 2.3], "species N": [2.46]}, "height_over_the_clean_face's_outermost_heavy_atom_ang": -0.6, "binding_energy_eV": {"r²SCAN": 24.03, "RPBE": 23.89, "PBEsol": 23.86}, "shifts": [{"from": "the substrate's own line", "eV": {"r²SCAN": 0.01, "RPBE": -0.03, "PBEsol": -0.03}, "initial-state_part_in_r²SCAN_eV": -0.03, "final-state_part_in_r²SCAN_eV": 0.04}], "in_r²SCAN": {"bader_charge_without_and_with_the_hole_e": [1.92, 1.42], "correction_for_the_hole's_images_already_included_eV": 0.0}}], "agreement_of_the_functionals": {"shifts_whose_sign_they_agree_on": 4, "shifts_whose_sign_they_disagree_on": 0, "other_shifts_within_0.1_eV_of_zero_in_one_or_more": 2, "their_mean_span": "0.16 eV, or 22% of the shifts' mean size"}, "clean_face's_top_atoms'_binding_energies_in_r²SCAN_eV": ["N bonded to 5 Ta, 0.0 Å deep: 397.65", "Ta bonded to 5 N, 0.7 Å deep: 23.85", "N bonded to 5 Ta, 0.6 Å deep: 397.33"], "structure": {"about": "In Å, with z along the outward normal. The atoms with lines are numbered, and the rest of the species and the slab's nearest atoms follow.", "cell_ang": [[12.409, 0.0, 0.0], [0.0, 12.409, 0.0], [0.0, 0.0, 21.0]], "atoms": ["Si1 0.00 0.00 0.00", "N2 -1.19 -1.04 -0.90", "C3 -0.48 1.80 -0.20", "C4 -2.57 -0.65 -0.50", "Ta5 -1.00 -0.86 -3.36", "C 1.74 -0.48 -0.52", "H 2.26 0.32 -1.05", "H 2.36 -0.72 0.35", "H 1.73 -1.40 -1.12", "H 0.36 2.42 -0.52", "H -0.85 2.21 0.75", "H -1.29 1.93 -0.93", "C -0.12 -0.41 1.83", "H -1.12 -0.28 2.24", "H 0.54 0.29 2.36", "H 0.22 -1.41 2.06", "C -1.00 -2.44 -0.47", "H 0.01 -2.78 -0.67", "H -1.71 -3.08 -1.03", "H -1.23 -2.56 0.59", "H -2.69 -0.71 0.59", "H -3.28 -1.36 -0.94", "H -2.81 0.35 -0.84", "N 0.41 0.77 -3.04", "N 0.56 -2.40 -3.12", "N -1.04 -0.61 -5.57", "N -2.60 -2.40 -3.27", "N -2.64 0.74 -3.33", "Ta 1.97 -0.71 -3.45", "Ta -0.99 2.36 -3.47", "N 3.61 0.75 -3.30", "Ta -0.93 -4.02 -3.45", "Ta -4.30 -0.89 -3.45", "Ta 0.33 -2.37 -5.42", "N 0.54 3.85 -3.05", "Ta -2.40 -2.33 -5.49", "Ta 0.63 0.72 -5.38", "N 3.61 -2.37 -3.31", "Ta 1.96 2.23 -3.46", "N -5.69 -2.37 -2.71", "Ta -2.79 0.72 -5.49", "N -2.58 3.87 -3.24", "N 0.48 -5.47 -2.70", "N -2.64 -5.47 -3.30", "Ta 1.92 -4.05 -3.42"]}, "run_times": ["the ground state of a slab in VASP, in PBEsol and then RPBE and then r²SCAN (118 atoms): 2,648 s on 16 vCPUs (AMD EPYC).", "a core hole of a slab in VASP, in PBEsol and then RPBE and then r²SCAN, 5 runs (118 atoms): 3,121 to 4,409 s each on 16 vCPUs (AMD EPYC, Intel Xeon)."]}